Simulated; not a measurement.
{"formula": "MnCr2Ti3(PO4)6", "space_group": "P1", "property": "Bader charges", "method": {"name": "r²SCAN+U (U = 1.7 eV on Mn, 1 eV on Cr and 1.4 eV on Ti), with Bader's analysis of the density", "program": "our DFT code", "known_error": "In our tests on over 100 crystals, our DFT code's and VASP's mean charges of an element differed by 0.01 e in the median, and by about 0.3 e at most, in perchlorates, where our DFT code's match a calculation with all the electrons."}, "notes": ["Sites are numbered by element in the order of the structure's list, and are given only where an element's atoms differ by 0.05 e or more.", "A Bader charge is not an oxidation state: in a salt it's usually smaller, and in an alloy it also counts how the atoms share the space.", "Our own script averages the atoms' charges, and gives any maximum of the density on a bond between two like atoms of a non-metal or metalloid to those atoms.", "The remaining notes are on the crystal's structure and ground state.", "In our tests on oxides, the gap in r²SCAN with a U missed measured ones by 0.5 eV on average, and was about as often too wide as too narrow.", "r²SCAN+U can choose the wrong magnetic order, or give one to a crystal that really has none.", "With a U, an order of the d orbitals can distort a crystal far more than it really does."], "caution": "The crystal's structure or ground state is in some doubt; see the notes after the results.", "structure": {"cell": {"a": 8.457, "b": 8.459, "c": 8.614, "alpha": 91.71, "beta": 118.28, "gamma": 119.05}, "sites": [["Mn", "1a", 0, 0, 0], ["Cr", "1a", 0.2861, 0.3583, 0.6444], ["Cr", "1a", 0.2864, 0.8595, 0.1416], ["Ti", "1a", 0.5815, 0.7167, 0.2905], ["Ti", "1a", 0.5877, 0.2137, 0.7946], ["Ti", "1a", 0.9974, 0.5047, 0.4976], ["P", "1a", 0.0882, 0.4153, 0.1839], ["P", "1a", 0.0877, 0.9046, 0.404], ["P", "1a", 0.4965, 0.807, 0.8962], ["P", "1a", 0.5065, 0.3104, 0.1089], ["P", "1a", 0.7719, 0.5991, 0.677], ["P", "1a", 0.8084, 0.1095, 0.6049], ["O", "1a", 0.1021, 0.7544, 0.4939], ["O", "1a", 0.1192, 0.2598, 0.1625], ["O", "1a", 0.1199, 0.4581, 0.3751], ["O", "1a", 0.1233, 0.8949, 0.2483], ["O", "1a", 0.2615, 0.1037, 0.5615], ["O", "1a", 0.2618, 0.6099, 0.1905], ["O", "1a", 0.3004, 0.6118, 0.7335], ["O", "1a", 0.3478, 0.1213, 0.1111], ["O", "1a", 0.4671, 0.8107, 0.061], ["O", "1a", 0.4732, 0.2871, 0.9157], ["O", "1a", 0.4846, 0.4755, 0.148], ["O", "1a", 0.4941, 0.9767, 0.8334], ["O", "1a", 0.5943, 0.4419, 0.7009], ["O", "1a", 0.6241, 0.9436, 0.4158], ["O", "1a", 0.6538, 0.6587, 0.5159], ["O", "1a", 0.6887, 0.1725, 0.6543], ["O", "1a", 0.6985, 0.8201, 0.9504], ["O", "1a", 0.7381, 0.3733, 0.2589], ["O", "1a", 0.858, 0.5076, 0.6114], ["O", "1a", 0.8617, 0.8629, 0.3336], ["O", "1a", 0.865, 0.3657, 0.0187], ["O", "1a", 0.9399, 0.0612, 0.756], ["O", "1a", 0.9621, 0.7583, 0.8599], ["O", "1a", 0.9678, 0.2687, 0.5645]], "relaxed_in": "r²SCAN+U (U = 1.7 eV on Mn, 1 eV on Cr and 1.4 eV on Ti)", "starting_structure": "a calculated one from the Materials Project"}, "values": {"mean_charges_e": {"Mn": 1.63, "Cr": 1.6, "Ti": 2.48, "P": 3.9, "O": -1.49}, "charges_of_unlike_sites_e": {"O1": -1.45, "O2": -1.55, "O3": -1.49, "O4": -1.54, "O5": -1.51, "O6": -1.49, "O7": -1.5, "O8": -1.54, "O9": -1.51, "O10": -1.49, "O11": -1.44, "O12": -1.43, "O13": -1.5, "O14": -1.48, "O15": -1.44, "O16": -1.43, "O17": -1.55, "O18": -1.45, "O19": -1.44, "O20": -1.44, "O21": -1.42, "O22": -1.55, "O23": -1.55, "O24": -1.49}, "mean_basin_volumes_Å3": {"Mn": 9.6, "Cr": 11.9, "Ti": 6.9, "P": 2.8, "O": 15.4}}, "ground_state": {"method": "r²SCAN+U", "program": "our DFT code", "energy_above_hull_meV_per_atom": 54, "magnetic_order": "antiferromagnetic", "kind_of_order_is_decided_in_this_method": false}, "notes_on_the_results": {"notes": ["The remaining notes are on the crystal's structure and ground state.", "The crystal's relaxation began in space group R3 with 36 atoms in the primitive cell, and didn't keep that symmetry.", "The magnetic order is undecided, since the lowest states are too close to rank with confidence."]}, "run_times": {"this_property": ["Our DFT code, r²SCAN+U single point with Bader charges (72 atoms, 72 k-points, spin-polarised): 5.1 min on 32 vCPUs (AMD EPYC)."]}}